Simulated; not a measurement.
{"formula": "NpCl3", "space_group": "Cmcm", "property": "effective masses", "method": {"name": "r²SCAN+rVV10 without spin–orbit coupling or phonons, as the bare bands' conductivity masses, averaged over each edge's carriers at 300 K", "program": "The DFT code and BoltzTraP2 26.3.1"}, "notes": ["The layers lie in the ac plane.", "A carrier's mass is the harmonic mean over directions.", "The distance to the next band is the least at one k-point, among the states within 0.1 eV of the edge.", "The masses are averaged over magnetic domains.", "The moments are held in their order, which a real crystal may have lost at 300 K. Another order, even of nearly the same energy, can halve or double a heavy mass.", "Values are capped at 50 mₑ. A heavier mass is only rough, and the interpolation's noise can make it far too light.", "In reality an actinide's 5f bands are much changed by spin–orbit coupling and by correlation, which are left out, so the figures for any edge that is made of them are only a rough guide.", "The remaining notes are on the crystal's structure and ground state.", "A partly filled 5f shell has several states in r²SCAN, and a calculation can end in one that is up to 0.1 eV per atom above the lowest, with another gap and another ranking of the magnetic orders.", "The ground state's moments on neptunium are the spins alone, without the orbital moments that spin–orbit coupling brings. The real moments on neptunium, and their order, may be quite different, or they may vanish.", "r²SCAN puts the filled 5f levels of neptunium too high and the empty ones too low, so the real gap may be much wider than r²SCAN's, as it was by 1.5 to 2 eV in our tests of three dioxides.", "With spin–orbit coupling a gap in r²SCAN+rVV10 is usually too narrow, so it needn't be nearer the real one than the gap without.", "r²SCAN+rVV10 can choose the wrong magnetic order, or give one to a crystal that really has none."], "caution": "Some of these results are doubtful; see the notes after them.", "structure": {"cell": {"a": 4.048, "b": 11.371, "c": 8.622}, "sites": [["Np", "4c", 0, 0.2437, 0.25], ["Cl", "4c", 0, 0.5755, 0.25], ["Cl", "8f", 0, 0.1446, 0.564]], "relaxed_in": "r²SCAN+rVV10", "starting_structure": "a guess, made by putting other elements into another crystal's structure, and relaxing or resizing it with learned potentials"}, "values": {"electron_mass_mₑ": "over 50", "electron_masses_by_direction_mₑ": {"along c": 33, "along a": "over 50", "along b": "over 50"}, "electron_mass_within_layers_mₑ": 43, "electron_density_of_states_mass_mₑ": 28, "effective_density_of_conduction_states_at_300_K_per_cm3": 3.7e+21, "distance_to_the_next_conduction_band_of_its_spin_eV": 0.0, "hole_mass_mₑ": 28, "hole_masses_by_direction_mₑ": {"along c": 16, "along a": 35, "along b": "over 50"}, "hole_mass_within_layers_mₑ": 22, "hole_density_of_states_mass_mₑ": 13, "effective_density_of_valence_states_at_300_K_per_cm3": 1.2e+21, "distance_to_the_next_valence_band_of_its_spin_eV": 0.01}, "ground_state": {"method": "r²SCAN+rVV10", "program": "dft", "energy_above_hull_meV_per_atom": 30, "magnetic_order": "antiferromagnetic"}, "notes_on_the_results": {"notes": ["Electrons: 32.7 mₑ along c, 62 along a and 83 along b, with a harmonic mean of 51. Within the layers the mass runs from 32.7 mₑ along c to 62 along a, with a harmonic mean of 42.7, or 39.5 with the heavier counted as 50. Their density-of-states mass, with all bands and valleys, is 27.8 mₑ. At the edge's own wavevector, the next band of its spin lies 0.08 eV higher. Among the states within 0.1 eV of the edge, that vertical distance falls to zero.", "Holes: 15.8 mₑ along c, 35.2 along a and 71 along b, with a harmonic mean of 28.4. Within the layers the mass runs from 15.8 mₑ along c to 35.2 along a, with a harmonic mean of 21.8. Their density-of-states mass, with all bands and valleys, is 13.2 mₑ. At the edge's own wavevector, the next band of its spin lies 0.13 eV lower. Among the states within 0.1 eV of the edge, that vertical distance falls to about 0.01 eV.", "HSE06 puts a band edge in another valley, so the masses may differ from these.", "The gap of these bands, 1.87 eV, is well under HSE06's, 3.38, so their edges may be other states than the real ones, or have other shapes.", "The magnetic cell is twice as large as the crystal's primitive cell. That folds the bands, so the next band can be the same one, brought from another wavevector.", "A check of the slopes at some points suggests that the interpolation makes the electrons about 10% too heavy.", "The remaining notes are on the crystal's structure and ground state.", "The crystal lies 30 meV per atom above another structure of this formula, a measured one (COD 1536866) in space group P6_3/m.", "In its magnetic order, a distortion shifts atoms by up to 0.02 Å, which is averaged out in the structure that is given."], "on_the_method": {"known_error": "We have no test on magnets or on bands as narrow as its electrons' and holes', whose masses depend strongly on the functional, and whose real carriers often hop as small polarons."}}, "run_times": {"this_property": ["r²SCAN+rVV10 single point with band energies, 4 runs (16 atoms, 160 k-points, spin-polarised): from 3.9 min (bands at 71 k-points) to 5.5 min (bands at 320 k-points) on 16 vCPUs (Intel Xeon), summing to 19 min.", "BoltzTraP2, band interpolation and Boltzmann transport (16 atoms, 30 bands, 185 irreducible k-points): 6 s on 4 vCPUs (AMD EPYC).", "Together these used 5.2 vCPU-hours."]}}